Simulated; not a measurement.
{"material": "amorphous La₀.₉Tm₀.₁O₁.₅ on AlGaAs₂", "family": "amorphous insulators on silicon, germanium and other cubic channels", "design": {"channel": "AlGaAs2", "host": "La", "guest": "Tm", "share": 0.1, "nitrogen": 0}, "what": "one periodic stack of amorphous La₀.₉Tm₀.₁O₁.₅ and AlGaAs₂(001), with two interfaces", "formula": "Al24Ga24La43Tm5As40O84", "method": "A stack is periodic, with two abrupt interfaces on AlGaAs₂(001), and has no native oxide, interlayer, hydrogen or fixed charge. Both of the channel's faces end in Al and Ga. The insulator has just enough extra anions to take the electrons of the faces' cut bonds. The channel is an unstrained, ordered cell of eight atoms, and not a random alloy. The insulator was melted and quenched between the faces by the learned potential PET-MAD, with every mass set to 25 u, under restraints that keep the channel whole, its back bonds free of anions, the anions apart and the film unpolarised. Then r²SCAN relaxed it for up to about eight steps at one k-point, with the channel's inner planes held, and lined up the two sides by the potentials at their atoms. The insulator's edges are medians over 6 cells of the glass alone, which PET-MAD quenched and r²SCAN relaxed. They are from PBE0 with 1/ε∞ of exact exchange, in one snapshot of PET-MAD's zero-point and 300 K vibrations. The channel's edges are HSE06's at r²SCAN's lattice, with the valence edge raised as spin–orbit coupling raises r²SCAN's. The code is our DFT code, but for the channel's lattice and spin–orbit shift and the glass's ε∞, which are VASP's.", "check_against_measurements": {"summary": "This method failed its check, against internal photoemission from one group on 12 channels and photoemission from seven groups on silicon. Between channels, a change in the insulator's conduction edge over the channel's valence edge was 0.68 eV off (root mean square), where 0.5 was allowed and predicting no change gives 0.70. A change of insulator was 0.69 eV off for electrons, against 0.64, and 0.87 for holes, against 0.92. Without silica, both were about twice as far off as predicting no change. Against internal photoemission, the conduction edges of insulators other than silica lay 0.5 eV too low on silicon, on average, and 0.5 eV too high on germanium. Barriers for holes were 0.7 eV too high on average, and Al₂O₃'s and HfO₂'s on silicon 0.9 to 2.3 eV too high. Nine of the alloy channels weren't compared, SiGe among them. The channel's gap, which the barrier for electrons subtracts, is unchecked, as are the density, the permittivity and the bonds.", "properties": {}}, "known_limit": "Where our DFT code holds a lanthanide's 4f shell in the core, it uses pslibrary's PAW files with an added f projector. That projector was set by agreement with VASP, so a repeat in VASP isn't wholly independent.", "caveats": ["The potential feels no long-range field, and it sets where the ions near the interface end up, and so the interface's dipole. Melting eight pairs again in r²SCAN moved their mean barriers by up to 0.7 eV, and the standard errors leave that out.", "A stack has a gap if r²SCAN gives it over 0.3 eV at its one k-point. The others are averaged in, and the mean is unsound if they are the majority.", "The learned potential treated Tm as Lu. DFT has Tm with its 4f shell in the core, so the edges leave out any 4f levels.", "By our own rule, a cell is partly crystallised if its cations' strongest Bragg peak is over half a perfect crystal's. Glassy ones have 0.15 to 0.4 of it, and some lie between.", "The hybrid's gaps of these glasses can miss those of real films by about 2 eV either way. Silica's is 9.9 eV against a measured 8.9 (Afanas'ev and Stesmans, 2000)."], "this_stack": {"electron_barrier_ev": 1.232, "hole_barrier_ev": 2.114, "r2scan_gap_at_one_k_point_ev": 2.142}, "mean_of_all_stacks": {"electron_barrier_ev": 1.108, "hole_barrier_ev": 2.237, "percent_with_a_gap": 100.0}, "partly_crystallised": false, "strongest_bragg_peak_of_the_cations": 0.254, "mean_atom_of_the_channel_faces": {"bonds_to_insulator_anions": 2.0, "bonds_to_insulator_cations": 0.0, "bonds_along_the_face": 0.0, "share_with_under_four_bonds": 0.0}, "largest_force_left_ev_angstrom": 0.093, "quench_ps": 14.1, "structure_from_learned_potential": {"lattice_angstrom": [[11.347, 0.0, 0.0], [0.0, 11.347, 0.0], [0.0, 0.0, 33.644]], "sites_fractional": [["Al", 0.0479, 0.0189, 0.4241], ["Ga", 0.2363, 0.2435, 0.4198], ["Al", 0.957, 0.4834, 0.4245], ["Ga", 0.2752, 0.7626, 0.4235], ["Al", 0.4602, 0.9846, 0.4277], ["Ga", 0.7686, 0.2519, 0.4204], ["Al", 0.5241, 0.5318, 0.4207], ["Ga", 0.7311, 0.7333, 0.4227], ["As", 0.1202, 0.389, 0.3838], ["As", 0.3727, 0.1258, 0.379], ["As", 0.1314, 0.8697, 0.3803], ["As", 0.3843, 0.6335, 0.3782], ["As", 0.6252, 0.3713, 0.3815], ["As", 0.8882, 0.1163, 0.382], ["As", 0.6186, 0.8837, 0.3859], ["As", 0.8706, 0.6272, 0.379], ["Al", 0.0027, 0.2528, 0.3386], ["Ga", 0.2498, 0.9993, 0.3367], ["Al", 0.0008, 0.7506, 0.3377], ["Ga", 0.2526, 0.5047, 0.3383], ["Al", 0.5005, 0.2502, 0.3377], ["Ga", 0.7507, 0.0001, 0.3395], ["Al", 0.5064, 0.7588, 0.3373], ["Ga", 0.7484, 0.4983, 0.3372], ["As", 0.1246, 0.125, 0.2951], ["As", 0.3754, 0.375, 0.2951], ["As", 0.1246, 0.625, 0.2951], ["As", 0.3754, 0.875, 0.2951], ["As", 0.6246, 0.125, 0.2951], ["As", 0.8754, 0.375, 0.2951], ["As", 0.6246, 0.625, 0.2951], ["As", 0.8754, 0.875, 0.2951], ["Al", 0.0, 0.0, 0.253], ["Ga", 0.25, 0.25, 0.253], ["Al", 0.0, 0.5, 0.253], ["Ga", 0.25, 0.75, 0.253], ["Al", 0.5, 0.0, 0.253], ["Ga", 0.75, 0.25, 0.253], ["Al", 0.5, 0.5, 0.253], ["Ga", 0.75, 0.75, 0.253], ["As", 0.1246, 0.375, 0.2108], ["As", 0.3754, 0.125, 0.2108], ["As", 0.1246, 0.875, 0.2108], ["As", 0.3754, 0.625, 0.2108], ["As", 0.6246, 0.375, 0.2108], ["As", 0.8754, 0.125, 0.2108], ["As", 0.6246, 0.875, 0.2108], ["As", 0.8754, 0.625, 0.2108], ["Al", 0.0, 0.25, 0.1686], ["Ga", 0.25, 0.0, 0.1686], ["Al", 0.0, 0.75, 0.1686], ["Ga", 0.25, 0.5, 0.1686], ["Al", 0.5, 0.25, 0.1686], ["Ga", 0.75, 0.0, 0.1686], ["Al", 0.5, 0.75, 0.1686], ["Ga", 0.75, 0.5, 0.1686], ["As", 0.1246, 0.125, 0.1265], ["As", 0.3754, 0.375, 0.1265], ["As", 0.1246, 0.625, 0.1265], ["As", 0.3754, 0.875, 0.1265], ["As", 0.6246, 0.125, 0.1265], ["As", 0.8754, 0.375, 0.1265], ["As", 0.6246, 0.625, 0.1265], ["As", 0.8754, 0.875, 0.1265], ["Al", 0.002, 0.9984, 0.0848], ["Ga", 0.2531, 0.2462, 0.0828], ["Al", 0.0017, 0.4985, 0.0849], ["Ga", 0.252, 0.7452, 0.0836], ["Al", 0.5005, 0.0007, 0.0821], ["Ga", 0.7515, 0.2495, 0.0854], ["Al", 0.5, 0.5002, 0.0846], ["Ga", 0.7483, 0.7513, 0.0831], ["As", 0.1196, 0.3674, 0.0416], ["As", 0.386, 0.1346, 0.0346], ["As", 0.1286, 0.8778, 0.0414], ["As", 0.3756, 0.6154, 0.0404], ["As", 0.6312, 0.3815, 0.0435], ["As", 0.8719, 0.1182, 0.0441], ["As", 0.6161, 0.8663, 0.0387], ["As", 0.883, 0.6278, 0.0422], ["Al", 0.972, 0.2557, 0.001], ["Ga", 0.2824, 0.9675, 0.0006], ["Al", 0.0264, 0.7349, 0.9994], ["Ga", 0.2328, 0.5068, 0.9998], ["Al", 0.5469, 0.2566, 0.9931], ["Ga", 0.7265, 0.0172, 0.0028], ["Al", 0.4785, 0.7457, 0.9941], ["Ga", 0.7735, 0.4835, 0.0017], ["O", 0.9965, 0.0306, 0.6233], ["La", 0.2735, 0.3554, 0.5701], ["La", 0.9342, 0.2386, 0.7482], ["O", 0.4737, 0.0791, 0.468], ["La", 0.3136, 0.7282, 0.5548], ["La", 0.9965, 0.5131, 0.9462], ["O", 0.2791, 0.951, 0.6421], ["O", 0.7423, 0.213, 0.7052], ["O", 0.2953, 0.2314, 0.6336], ["La", 0.2781, 0.8367, 0.9109], ["La", 0.2401, 0.2258, 0.9515], ["O", 0.4109, 0.1896, 0.5438], ["O", 0.6395, 0.1405, 0.9814], ["O", 0.1051, 0.7283, 0.5465], ["O", 0.5614, 0.397, 0.642], ["O", 0.7641, 0.2063, 0.6061], ["O", 0.3319, 0.4506, 0.686], ["O", 0.6406, 0.6075, 0.4426], ["O", 0.2623, 0.0766, 0.808], ["La", 0.2598, 0.4702, 0.8661], ["La", 0.5006, 0.8981, 0.6526], ["O", 0.269, 0.944, 0.5499], ["La", 0.8067, 0.9975, 0.4861], ["La", 0.7608, 0.5145, 0.4953], ["O", 0.8763, 0.3625, 0.9817], ["O", 0.792, 0.9669, 0.9558], ["O", 0.1377, 0.9104, 0.7229], ["Tm", 0.9366, 0.9161, 0.7551], ["La", 0.6438, 0.7697, 0.7447], ["O", 0.2169, 0.6733, 0.4653], ["La", 0.2382, 0.8823, 0.7814], ["O", 0.1439, 0.25, 0.726], ["O", 0.2171, 0.0126, 0.9518], ["O", 0.1387, 0.4194, 0.5218], ["La", 0.8032, 0.0606, 0.6588], ["O", 0.1049, 0.4114, 0.6083], ["La", 0.0873, 0.1292, 0.8453], ["O", 0.3454, 0.5312, 0.5369], ["O", 0.9032, 0.1227, 0.8862], ["O", 0.2542, 0.674, 0.8664], ["La", 0.7033, 0.8015, 0.5638], ["O", 0.1301, 0.1359, 0.4438], ["Tm", 0.2707, 0.4952, 0.4818], ["La", 0.0443, 0.9582, 0.5616], ["La", 0.8265, 0.6985, 0.6575], ["O", 0.9348, 0.0488, 0.7114], ["O", 0.7534, 0.904, 0.782], ["La", 0.6112, 0.1415, 0.562], ["O", 0.4918, 0.2054, 0.8037], ["O", 0.4448, 0.4659, 0.4579], ["O", 0.9318, 0.1173, 0.5292], ["O", 0.1759, 0.619, 0.7241], ["O", 0.3978, 0.7656, 0.7795], ["O", 0.9342, 0.4415, 0.7233], ["O", 0.5414, 0.3352, 0.9487], ["La", 0.5156, 0.2808, 0.4773], ["La", 0.0079, 0.2854, 0.4985], ["O", 0.8591, 0.852, 0.8814], ["O", 0.2641, 0.2253, 0.8851], ["La", 0.7231, 0.2141, 0.9186], ["O", 0.4019, 0.7291, 0.6882], ["O", 0.2193, 0.4345, 0.9492], ["O", 0.915, 0.5941, 0.8156], ["La", 0.8871, 0.4122, 0.8394], ["O", 0.4077, 0.1553, 0.7171], ["La", 0.9779, 0.2376, 0.5965], ["O", 0.7707, 0.5512, 0.9509], ["O", 0.7791, 0.6036, 0.5567], ["O", 0.8619, 0.7566, 0.7242], ["La", 0.1941, 0.7589, 0.668], ["La", 0.9911, 0.6173, 0.7538], ["O", 0.6594, 0.9745, 0.5329], ["O", 0.3324, 0.4414, 0.7981], ["O", 0.462, 0.5028, 0.8701], ["La", 0.9854, 0.985, 0.9337], ["O", 0.5482, 0.6709, 0.9567], ["La", 0.0107, 0.5641, 0.5771], ["O", 0.9649, 0.5487, 0.4716], ["La", 0.5931, 0.137, 0.7438], ["La", 0.4273, 0.1011, 0.8578], ["O", 0.0073, 0.9459, 0.4671], ["La", 0.4639, 0.5931, 0.642], ["La", 0.5773, 0.4011, 0.8089], ["O", 0.5143, 0.7483, 0.5982], ["O", 0.8703, 0.3652, 0.4431], ["La", 0.3734, 0.5768, 0.7443], ["O", 0.6476, 0.6319, 0.6906], ["O", 0.6291, 0.0992, 0.8752], ["O", 0.1629, 0.1702, 0.5589], ["O", 0.043, 0.1927, 0.9603], ["O", 0.9646, 0.7581, 0.9521], ["O", 0.1279, 0.6265, 0.986], ["O", 0.8, 0.7746, 0.4698], ["La", 0.012, 0.7309, 0.8574], ["O", 0.352, 0.8897, 0.4466], ["O", 0.5395, 0.359, 0.7331], ["La", 0.7856, 0.9984, 0.842], ["O", 0.1104, 0.9182, 0.8807], ["O", 0.7054, 0.3866, 0.8791], ["O", 0.0447, 0.3012, 0.8133], ["O", 0.2805, 0.6504, 0.6154], ["O", 0.5047, 0.0587, 0.6116], ["O", 0.5718, 0.5981, 0.7859], ["La", 0.7408, 0.7621, 0.9339], ["La", 0.715, 0.4216, 0.7004], ["O", 0.8192, 0.4973, 0.6401], ["O", 0.7665, 0.3284, 0.7886], ["Tm", 0.3209, 0.0784, 0.5956], ["O", 0.6485, 0.6708, 0.8823], ["O", 0.0495, 0.7992, 0.7936], ["O", 0.8999, 0.3868, 0.5487], ["O", 0.7096, 0.1853, 0.4659], ["O", 0.4129, 0.8983, 0.867], ["O", 0.8886, 0.8604, 0.5382], ["O", 0.2912, 0.288, 0.4702], ["O", 0.9996, 0.2471, 0.6633], ["Tm", 0.597, 0.5088, 0.9159], ["La", 0.1114, 0.4135, 0.6784], ["O", 0.9505, 0.0583, 0.7986], ["La", 0.7155, 0.4138, 0.5908], ["La", 0.0113, 0.7464, 0.4841], ["La", 0.2868, 0.0721, 0.497], ["O", 0.7374, 0.8702, 0.6287], ["O", 0.6174, 0.9541, 0.7062], ["Tm", 0.4276, 0.2983, 0.6743], ["La", 0.4844, 0.7002, 0.8424], ["La", 0.3006, 0.2513, 0.7689], ["O", 0.0372, 0.5162, 0.8834], ["La", 0.132, 0.0821, 0.6798], ["O", 0.3749, 0.8489, 0.978], ["O", 0.6347, 0.371, 0.5261], ["O", 0.0204, 0.6707, 0.6397]]}, "structure_after_r2scan": {"lattice_angstrom": [[11.347, 0.0, 0.0], [0.0, 11.347, 0.0], [0.0, 0.0, 33.644]], "sites_fractional": [["Al", 0.0467, 0.0187, 0.4255], ["Ga", 0.2361, 0.2474, 0.4178], ["Al", 0.9517, 0.4839, 0.4252], ["Ga", 0.2739, 0.7615, 0.4229], ["Al", 0.4595, 0.984, 0.426], ["Ga", 0.7704, 0.2526, 0.4191], ["Al", 0.5351, 0.5331, 0.4222], ["Ga", 0.7348, 0.7329, 0.4201], ["As", 0.1175, 0.3918, 0.3831], ["As", 0.3724, 0.1271, 0.3781], ["As", 0.1288, 0.8693, 0.3806], ["As", 0.3871, 0.6302, 0.3795], ["As", 0.6278, 0.3731, 0.3806], ["As", 0.8881, 0.1133, 0.3817], ["As", 0.6154, 0.881, 0.3842], ["As", 0.8713, 0.6242, 0.3772], ["Al", 0.0021, 0.2518, 0.3391], ["Ga", 0.2488, 0.9986, 0.337], ["Al", 0.0006, 0.7502, 0.3376], ["Ga", 0.2531, 0.5048, 0.3388], ["Al", 0.5012, 0.2511, 0.3376], ["Ga", 0.7491, 0.9982, 0.3397], ["Al", 0.5038, 0.7566, 0.3373], ["Ga", 0.7484, 0.4976, 0.3364], ["As", 0.1246, 0.125, 0.2951], ["As", 0.3754, 0.375, 0.2951], ["As", 0.1246, 0.625, 0.2951], ["As", 0.3754, 0.875, 0.2951], ["As", 0.6246, 0.125, 0.2951], ["As", 0.8754, 0.375, 0.2951], ["As", 0.6246, 0.625, 0.2951], ["As", 0.8754, 0.875, 0.2951], ["Al", 0.0, 0.0, 0.253], ["Ga", 0.25, 0.25, 0.253], ["Al", 0.0, 0.5, 0.253], ["Ga", 0.25, 0.75, 0.253], ["Al", 0.5, 0.0, 0.253], ["Ga", 0.75, 0.25, 0.253], ["Al", 0.5, 0.5, 0.253], ["Ga", 0.75, 0.75, 0.253], ["As", 0.1246, 0.375, 0.2108], ["As", 0.3754, 0.125, 0.2108], ["As", 0.1246, 0.875, 0.2108], ["As", 0.3754, 0.625, 0.2108], ["As", 0.6246, 0.375, 0.2108], ["As", 0.8754, 0.125, 0.2108], ["As", 0.6246, 0.875, 0.2108], ["As", 0.8754, 0.625, 0.2108], ["Al", 0.0, 0.25, 0.1686], ["Ga", 0.25, 0.0, 0.1686], ["Al", 0.0, 0.75, 0.1686], ["Ga", 0.25, 0.5, 0.1686], ["Al", 0.5, 0.25, 0.1686], ["Ga", 0.75, 0.0, 0.1686], ["Al", 0.5, 0.75, 0.1686], ["Ga", 0.75, 0.5, 0.1686], ["As", 0.1246, 0.125, 0.1265], ["As", 0.3754, 0.375, 0.1265], ["As", 0.1246, 0.625, 0.1265], ["As", 0.3754, 0.875, 0.1265], ["As", 0.6246, 0.125, 0.1265], ["As", 0.8754, 0.375, 0.1265], ["As", 0.6246, 0.625, 0.1265], ["As", 0.8754, 0.875, 0.1265], ["Al", 0.0008, 0.9995, 0.0844], ["Ga", 0.2521, 0.2472, 0.083], ["Al", 0.001, 0.4992, 0.0845], ["Ga", 0.2503, 0.7462, 0.0836], ["Al", 0.5001, 0.0008, 0.0823], ["Ga", 0.751, 0.2497, 0.0852], ["Al", 0.4996, 0.5003, 0.0845], ["Ga", 0.7484, 0.7512, 0.0835], ["As", 0.1185, 0.3669, 0.0416], ["As", 0.3845, 0.1349, 0.036], ["As", 0.1279, 0.8789, 0.0414], ["As", 0.3722, 0.6152, 0.041], ["As", 0.6298, 0.3804, 0.0435], ["As", 0.8692, 0.1175, 0.0435], ["As", 0.6142, 0.8645, 0.0398], ["As", 0.8813, 0.6282, 0.0422], ["Al", 0.9713, 0.2553, 0.0007], ["Ga", 0.2827, 0.9698, 0.0007], ["Al", 0.0258, 0.735, 0.9997], ["Ga", 0.2305, 0.5078, 0.9993], ["Al", 0.5407, 0.2534, 0.9945], ["Ga", 0.721, 0.0151, 0.0027], ["Al", 0.4765, 0.7455, 0.9955], ["Ga", 0.7717, 0.4821, 0.0018], ["O", 0.9864, 0.0307, 0.6212], ["La", 0.2724, 0.359, 0.5707], ["La", 0.9224, 0.2371, 0.7476], ["O", 0.4718, 0.0762, 0.4669], ["La", 0.3068, 0.7298, 0.5551], ["La", 0.9942, 0.5124, 0.9468], ["O", 0.2597, 0.9404, 0.6387], ["O", 0.7267, 0.2186, 0.7075], ["O", 0.259, 0.2198, 0.6342], ["La", 0.2687, 0.8312, 0.9136], ["La", 0.2397, 0.227, 0.9501], ["O", 0.3994, 0.1853, 0.5431], ["O", 0.6334, 0.1384, 0.9822], ["O", 0.0964, 0.7303, 0.5471], ["O", 0.4905, 0.3864, 0.6243], ["O", 0.7492, 0.2046, 0.6067], ["O", 0.3014, 0.4522, 0.686], ["O", 0.6524, 0.6086, 0.444], ["O", 0.2466, 0.0636, 0.8067], ["La", 0.2454, 0.4631, 0.8661], ["La", 0.486, 0.8942, 0.6524], ["O", 0.2592, 0.943, 0.5475], ["La", 0.7987, 0.001, 0.4872], ["La", 0.7639, 0.4844, 0.5019], ["O", 0.8751, 0.3623, 0.9821], ["O", 0.7804, 0.9637, 0.9551], ["O", 0.1228, 0.9084, 0.7195], ["Tm", 0.9223, 0.9168, 0.7553], ["La", 0.6207, 0.7775, 0.7476], ["O", 0.2154, 0.675, 0.4651], ["La", 0.2328, 0.8628, 0.7739], ["O", 0.1252, 0.2466, 0.7252], ["O", 0.2216, 0.0156, 0.9517], ["O", 0.1395, 0.4273, 0.5209], ["La", 0.7916, 0.0655, 0.6599], ["O", 0.092, 0.4045, 0.6057], ["La", 0.0734, 0.121, 0.8441], ["O", 0.3488, 0.5323, 0.5364], ["O", 0.8904, 0.1205, 0.887], ["O", 0.2441, 0.6727, 0.8666], ["La", 0.6945, 0.7962, 0.5659], ["O", 0.1299, 0.1399, 0.4409], ["Tm", 0.2755, 0.4975, 0.4811], ["La", 0.0349, 0.9541, 0.5595], ["La", 0.8071, 0.6872, 0.6616], ["O", 0.9215, 0.0498, 0.7113], ["O", 0.739, 0.9094, 0.7822], ["La", 0.5962, 0.1356, 0.5634], ["O", 0.4747, 0.1974, 0.802], ["O", 0.4541, 0.4659, 0.4585], ["O", 0.9204, 0.118, 0.5295], ["O", 0.1883, 0.6581, 0.7382], ["O", 0.4199, 0.775, 0.7787], ["O", 0.9281, 0.4454, 0.7261], ["O", 0.5293, 0.3318, 0.9503], ["La", 0.512, 0.2762, 0.478], ["La", 0.0259, 0.2752, 0.4985], ["O", 0.8514, 0.8469, 0.8813], ["O", 0.2581, 0.2268, 0.883], ["La", 0.7123, 0.2096, 0.9184], ["O", 0.3801, 0.7314, 0.6853], ["O", 0.2152, 0.4362, 0.9485], ["O", 0.9162, 0.5951, 0.8154], ["La", 0.877, 0.4148, 0.8384], ["O", 0.381, 0.1498, 0.7156], ["La", 0.9636, 0.2338, 0.5941], ["O", 0.7656, 0.5479, 0.9509], ["O", 0.7668, 0.5925, 0.5617], ["O", 0.853, 0.7542, 0.7253], ["La", 0.1814, 0.7554, 0.6682], ["La", 0.9917, 0.6224, 0.7541], ["O", 0.6506, 0.9682, 0.5332], ["O", 0.3205, 0.4354, 0.7992], ["O", 0.4499, 0.4966, 0.873], ["La", 0.9771, 0.9853, 0.9349], ["O", 0.5446, 0.6671, 0.9587], ["La", 0.0081, 0.5614, 0.5753], ["O", 0.9515, 0.5561, 0.4709], ["La", 0.5703, 0.1365, 0.741], ["La", 0.4107, 0.0887, 0.8559], ["O", 0.0231, 0.9559, 0.4718], ["La", 0.443, 0.5894, 0.6401], ["La", 0.5575, 0.3909, 0.8174], ["O", 0.4963, 0.7466, 0.5973], ["O", 0.8767, 0.3586, 0.4432], ["La", 0.3751, 0.5659, 0.744], ["O", 0.6209, 0.6373, 0.6968], ["O", 0.6146, 0.1024, 0.8738], ["O", 0.1526, 0.1751, 0.5521], ["O", 0.0416, 0.1916, 0.9602], ["O", 0.9617, 0.7603, 0.9531], ["O", 0.1292, 0.6297, 0.9854], ["O", 0.8148, 0.8081, 0.4588], ["La", 0.0098, 0.732, 0.8576], ["O", 0.3508, 0.8897, 0.4442], ["O", 0.5078, 0.36, 0.7265], ["La", 0.7723, 0.995, 0.8427], ["O", 0.1023, 0.9189, 0.884], ["O", 0.6939, 0.3835, 0.8796], ["O", 0.0328, 0.2983, 0.814], ["O", 0.2617, 0.6401, 0.6135], ["O", 0.4845, 0.0627, 0.6142], ["O", 0.5575, 0.5741, 0.7871], ["La", 0.7362, 0.7587, 0.9334], ["La", 0.6978, 0.4336, 0.7174], ["O", 0.7647, 0.4891, 0.6516], ["O", 0.7465, 0.3468, 0.7869], ["Tm", 0.3043, 0.075, 0.5948], ["O", 0.6354, 0.6662, 0.8831], ["O", 0.0397, 0.8095, 0.7949], ["O", 0.8974, 0.3872, 0.5454], ["O", 0.7024, 0.1877, 0.4629], ["O", 0.4074, 0.8881, 0.8707], ["O", 0.8782, 0.852, 0.5367], ["O", 0.2863, 0.2932, 0.4684], ["O", 0.9738, 0.2468, 0.662], ["Tm", 0.5869, 0.5061, 0.9188], ["La", 0.0844, 0.4127, 0.6753], ["O", 0.9309, 0.0627, 0.7985], ["La", 0.6879, 0.4052, 0.598], ["La", 0.0076, 0.7501, 0.4825], ["La", 0.2815, 0.0679, 0.4949], ["O", 0.7238, 0.8639, 0.6301], ["O", 0.599, 0.955, 0.7065], ["Tm", 0.3964, 0.2966, 0.6722], ["La", 0.4708, 0.6941, 0.8438], ["La", 0.2802, 0.245, 0.769], ["O", 0.0286, 0.5104, 0.884], ["La", 0.1197, 0.0819, 0.6781], ["O", 0.3736, 0.8487, 0.9792], ["O", 0.6282, 0.348, 0.5307], ["O", 0.0066, 0.6336, 0.6476]]}, "definitions": "The barrier for holes is the channel's valence edge less the insulator's, and that for electrons is the insulator's conduction edge less the channel's. By our own rule, the glass's valence edge passes over one filled level for every 20 anions, which in oxides usually puts it 0.2 to 0.7 eV under the highest, and with nitrogen can put it further. Its conduction edge passes over up to as many empty levels that are spread over fewer than ten atoms.", "run_times": ["r²SCAN and HSE06 on the channel's crystal in our DFT code (8 atoms): 41 s on 16 vCPUs (AMD EPYC).", "melt, quench and vibrations of the glass with PET-MAD, 6 runs (95 atoms): 990 to 1,668 s each on 4 vCPUs (AMD EPYC, Intel Xeon).", "r²SCAN relaxation of the glass in our DFT code, 6 runs (95 atoms): 172 to 1,456 s each on 16 vCPUs (AMD EPYC, Intel Xeon).", "levels of the glass in our DFT code, once with HSE06 and twice with dielectric-dependent PBE0, 6 runs (95 atoms): 275 to 495 s each on 16 vCPUs (AMD EPYC, Intel Xeon).", "melt and quench of the insulator on the channel with PET-MAD, 10 runs (220 atoms): 492 to 1,166 s each on 16 vCPUs (AMD EPYC, Intel Xeon).", "r²SCAN relaxation of the stack in our DFT code, 10 runs (220 atoms): 289 to 1,068 s each on 16 vCPUs (AMD EPYC, Intel Xeon)."]}